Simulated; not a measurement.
{"formula": "RbIO3", "space_group": "R3m", "property": "large polarons", "method": {"name": "r²SCAN, by Fröhlich's model and Feynman's solution of it, from the band masses, the Born charges and the vibrations at Γ", "program": "dft", "known_error": "In our tests on six simple semiconductors and halides, the electrons' coupling lay within 20% of the value that follows from measurements in five (listed by Devreese, arXiv:cond-mat/0004497) and was half of it in CuCl (whose measured phonon we took from memory), and holes, edges of d or f bands and compounds of Pb, Bi or Po weren't tested."}, "notes": ["Spin–orbit coupling is left out. Where an edge is made of the levels of I, other than s levels, it can change that carrier's mass severalfold, and the other values change with the mass.", "Masses are in electron masses, at the polar phonons' energy from each band edge, and α is the Fröhlich coupling. The model leaves out short-range forces, which can trap a carrier whatever its α.", "Here k is in the reciprocal vectors of the cell that is given.", "The remaining notes are on the crystal's structure and ground state.", "The gap in r²SCAN is typically 20 to 30% too narrow, by our tests.", "With spin–orbit coupling a gap in r²SCAN is usually too narrow, so it needn't be nearer the real one than the gap without."], "caution": "Some of these results are doubtful; see the notes after them.", "values": {"electron_frohlich_coupling": 2.97, "electron_polaron_binding_meV": 94, "electron_polaron_mass_m_e": 1.1, "hole_frohlich_coupling": 4.23, "hole_polaron_binding_meV": 138, "hole_polaron_mass_m_e": 3.6, "mean_longitudinal_polar_phonon_meV": 30}, "structure": {"cell": {"a": 6.404, "c": 7.915}, "sites": [["Rb", "3a", 0, 0, 0], ["I", "3a", 0, 0, 0.4878], ["O", "9b", 0.1445, 0.8555, 0.3796]], "relaxed_in": "r²SCAN", "starting_structure": "a calculated one from the Materials Project"}, "ground_state": {"method": "r²SCAN", "program": "dft", "energy_above_hull_meV_per_atom": 0, "magnetic_order": "none"}, "notes_on_the_results": {"notes": ["ε∞ is 3.31 and ε₀ is 7.47, and 1/ε∞ − 1/ε₀, as a mean over directions, is 0.168. The longitudinal polar modes that screen most lie between 12 and 100 meV. One mean stands for them only roughly.", "Electrons, at the zone-boundary point k = (0, 0, 1.5): the conductivity mass is 0.59, and α uses ⟨√m⟩² = 0.57, over 2 bands. Summed over the polar modes, α is 2.97, and with a mean phonon of 30 meV the length √(ħ/2mω) is 14.8 Å. The polaron is bound by 94.2 meV, and its mass is 1.1. The bands' mixing, which is left out, would make the polaron heavier. By direction and band, the masses run from about 0.34 to 1.1 or more, so one mass stands for them only roughly.", "Holes, at the zone-boundary point k = (0, 0, 1.5): the conductivity mass is 1.1, and α uses ⟨√m⟩² = 1.2. Summed over the polar modes, α is 4.23, and with a mean phonon of 31 meV the length √(ħ/2mω) is 10.3 Å. The polaron is bound by 138 meV, and its mass is 3.6."]}, "run_times": {"this_property": ["r²SCAN DFPT Γ-point phonons, permittivity and Born charges with their ground state (5 atoms, 108 k-points, further k-points of its own for the field's response): 21 s on 4 vCPUs (AMD EPYC).", "r²SCAN single point with band energies (5 atoms, 108 k-points, bands at 56 k-points): 7 s on 4 vCPUs (AMD EPYC).", "Together these used 1.9 vCPU-minutes."]}}